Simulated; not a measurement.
{"formula": "HfB2", "space_group": "P6/mmm", "property": "the elastic constants, and the bulk, shear and Young's moduli", "method": {"name": "small strains, starting from the crystal as relaxed in r²SCAN+D4", "program": "our DFT code", "run_in": "r²SCAN+D4", "as_run": ["Our DFT code strained the relaxed crystal, in r²SCAN+D4."], "in_general": "The cell is strained slightly along each independent direction, its atoms are relaxed, and the elastic constants are read from the stresses, in the ground state's own method and magnetic order. The moduli are Hill's means for a dense polycrystal at 0 K. They say how a perfect crystal gives at first, and nothing of when it yields or breaks. Our DFT code, VASP or ABINIT gives the forces and stresses, and our own scripts fit the constants to them. Outside our DFT code they also relax the atoms, and they correct VASP's stress for its cutoff."}, "notes": ["Our DFT code strained the relaxed crystal, in r²SCAN+D4."], "values": {"bulk_modulus_in_GPa": 261, "shear_modulus_in_GPa": 258, "Young's_modulus_in_GPa": 582}, "structure": {"cell": {"a": 3.131, "c": 3.463}, "sites": [["Hf", "1a", 0, 0, 0], ["B", "2d", "1/3", "2/3", 0.5]], "relaxed_in": "r²SCAN+D4", "starting_structure": "a measured one from the Crystallography Open Database"}, "notes_on_the_results": {"notes": ["Elastic constants in GPa (atoms relaxed under strains of about 2%, x along a and y in the plane of a and b): C₁₁ = 631, C₁₂ = 64.5, C₁₃ = 125, C₃₃ = 466, C₄₄ = 276.", "A polycrystal, by Hill's mean: bulk modulus 261 GPa, shear modulus 258 GPa, Young's modulus 582 GPa, Poisson's ratio 0.13.", "A scan of these strained cells with the program dftd4 found no sharp step in D4."]}, "run_times": {"this_calculation": ["Our DFT code, r²SCAN+D4 relaxation in a fixed cell for the elastic constants, 5 runs (3 atoms, 11,109 k-points): from 3 s (1 step) to 78 s (3 steps) on 16 vCPUs, summing to 2.2 min.", "dftd4, D4 dispersion coefficients under strain (3 atoms): 1 s on 4 vCPUs (Intel Xeon).", "Together these used 35 vCPU-minutes."]}}